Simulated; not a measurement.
{"formula": "La2Cu3ZnGa4", "space_group": "P-4m2", "property": "electric field gradients and quadrupole couplings", "method": {"name": "r²SCAN", "program": "dft", "known_error": "In our tests on 74 crystals, 83 quadrupole couplings of various elements lay typically 10% from the measured ones, and within 25% four times in five, though small ones can be far off."}, "notes": ["The gradients are for atoms at rest. Vzz is the tensor's principal value of largest size. A coupling is the size of eQVzz/h, for the isotope's tabulated quadrupole moment Q (Stone, IAEA, INDC(NDS)-0833, 2021). A site's number counts its element's sites in the structure's order."], "caution": "Some of these results are doubtful; see the notes after them.", "values": {"sites": {"La": {"Vzz_1e21_V_per_m2": 6.5, "asymmetry": 0.24, "isotope": "139La", "quadrupole_coupling_size_MHz": 32.4, "highest_NQR_line_MHz": 6.89}, "Cu1": {"Vzz_1e21_V_per_m2": -0.99, "asymmetry": 0.0, "Vzz_axis": "along c", "isotope": "63Cu", "quadrupole_coupling_size_MHz": 5.28, "highest_NQR_line_MHz": 2.64}, "Cu2": {"Vzz_1e21_V_per_m2": -0.06, "asymmetry": 0.35, "Vzz_axis": "at right angles to c", "isotope": "63Cu", "quadrupole_coupling_size_MHz": 0.341, "highest_NQR_line_MHz": 0.174}, "Zn": {"Vzz_1e21_V_per_m2": -2.45, "asymmetry": 0.0, "isotope": "67Zn", "quadrupole_coupling_size_MHz": 7.22, "highest_NQR_line_MHz": 2.17}, "Ga1": {"Vzz_1e21_V_per_m2": -5.29, "asymmetry": 0.0, "isotope": "69Ga", "quadrupole_coupling_size_MHz": 21.9, "highest_NQR_line_MHz": 10.9}, "Ga2": {"Vzz_1e21_V_per_m2": -4.89, "asymmetry": 0.0, "isotope": "69Ga", "quadrupole_coupling_size_MHz": 20.2, "highest_NQR_line_MHz": 10.1}, "Ga3": {"Vzz_1e21_V_per_m2": 1.43, "asymmetry": 0.07, "isotope": "69Ga", "quadrupole_coupling_size_MHz": 5.91, "highest_NQR_line_MHz": 2.96}}}, "structure": {"cell": {"a": 4.264, "c": 10.222}, "sites": [["La", "2g", 0, 0.5, 0.25], ["Cu", "1a", 0, 0, 0], ["Cu", "2g", 0, 0.5, 0.6265], ["Zn", "1b", 0.5, 0.5, 0], ["Ga", "1c", 0.5, 0.5, 0.5], ["Ga", "1d", 0, 0, 0.5], ["Ga", "2g", 0, 0.5, 0.8667]], "relaxed_in": "r²SCAN", "starting_structure": "a calculated one from the Alexandria database"}, "ground_state": {"method": "r²SCAN", "program": "dft", "energy_above_hull_meV_per_atom": 13, "magnetic_order": "none"}, "notes_on_the_results": {"notes": ["At Cu2, a coarser mesh of k-points changes the gradient by 54%.", "By Löwdin's projections, Cu1's d orbitals hold 9.70 electrons, and dxy + dx²−y² − (dxz + dyz)/2 − dz² is +0.02, with z along the axis of Vzz; Cu2's d orbitals hold 9.67 electrons, and dxy + dx²−y² − (dxz + dyz)/2 − dz² is +0.01, with z along the axis of Vzz. These counts move charge from anions to cations, so they compare only between sites with like neighbours, and to about 0.03 electron. A positive imbalance makes Vzz more positive, but uneven p orbitals, which aren't counted, often outweigh it.", "At La, Zn, Ga1, Ga2 and Ga3, a coarser mesh of k-points may change the gradient by up to a quarter, or by 0.04 × 10²¹ V/m² where it is small."]}, "run_times": {"this_property": ["r²SCAN single point with electric field gradients (10 atoms, 2,250 k-points): 45 s on 16 vCPUs (AMD EPYC).", "r²SCAN single point with electric field gradients (10 atoms, 968 k-points): 65 s on 4 vCPUs (AMD EPYC).", "r²SCAN single point (10 atoms, 486 k-points): 54 s on 4 vCPUs (AMD EPYC).", "Together these used 20 vCPU-minutes."]}}